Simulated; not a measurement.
{"formula": "Sc4Ni2RuGa", "space_group": "R-3m", "property": "Bader charges", "method": {"name": "r²SCAN, with Bader's analysis of the density", "program": "our DFT code", "known_error": "In our tests on over 100 crystals, our DFT code's and VASP's mean charges of an element differed by 0.01 e in the median, and by about 0.3 e at most, in perchlorates, where our DFT code's match a calculation with all the electrons."}, "notes": ["A Bader charge is not an oxidation state: in a salt it's usually smaller, and in an alloy it also counts how the atoms share the space.", "Our own script averages the atoms' charges, and gives any maximum of the density on a bond between two like atoms of a non-metal or metalloid to those atoms.", "Electrons between the atoms, as in an electride, count as an atom's unless the density has a maximum there."], "caution": "The crystal's structure or ground state is in some doubt; see the notes after the results.", "structure": {"cell": {"a": 4.538, "c": 22.385}, "sites": [["Sc", "6c", 0, 0, 0.1207], ["Sc", "6c", 0, 0, 0.372], ["Ni", "6c", 0, 0, 0.2504], ["Ru", "3a", 0, 0, 0], ["Ga", "3b", 0, 0, 0.5]], "relaxed_in": "r²SCAN", "starting_structure": "a calculated one from the Alexandria database"}, "values": {"mean_charges_e": {"Sc": 1.49, "Ni": -1.31, "Ru": -1.94, "Ga": -1.39}, "mean_basin_volumes_Å3": {"Sc": 10.9, "Ni": 20.3, "Ru": 25.2, "Ga": 23.8}}, "ground_state": {"method": "r²SCAN", "program": "our DFT code", "energy_above_hull_meV_per_atom": 31, "magnetic_order": "ferromagnetic", "kind_of_order_is_decided_in_this_method": false}, "notes_on_the_results": {"notes": ["The remaining notes are on the crystal's structure and ground state.", "The magnetic order is undecided, since the lowest states are too close to rank with confidence. DFT often gives a metal weak moments that the real one lacks, so this one's may not be real."]}, "run_times": {"this_property": ["Our DFT code, r²SCAN single point with Bader charges (8 atoms, 864 k-points, spin-polarised): 28 s on 16 vCPUs (AMD EPYC)."]}}